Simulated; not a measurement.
{"material": "ZrIr₂ on InAs(001)", "family": "metallic compounds on III–V and II–VI semiconductors", "design": {"semiconductor": "InAs", "face": "(001)", "contact": "ZrIr2"}, "name": "ZrIr₂ on InAs(001)", "semiconductor": "InAs", "semiconductor_face": "(001)", "contact": "ZrIr2", "contact_structure": "relaxed from COD 1522490", "contact_space_group": "Fd-3m", "spin": "none, so any magnetic order is left out", "terminating_element": null, "segregated_element": null, "method": "Periodic cells of alternating semiconductor and contact, each with two interfaces and its own orientation of the contact, which takes the strain. The learned potential PET-MAD chose each cell's endings and arrangement. Our DFT code then relaxed all but the semiconductor's middle in r²SCAN (PAW, 480 eV). A barrier joins r²SCAN's Fermi level to the bulk's HSE06 band edges through the electrostatic potential in that middle, with spin–orbit coupling in the valence edge. It and the interface energy are means of the cell's two interfaces. The interface energy is against the bulk semiconductor and the strained contact, whose strain energy is the learned potential's, at the chemical potentials given, which are in the middle of any range that is left free, and against the pure element for any added atoms. That with no reservoir has each cell at the potentials that favour it least, of those that the two crystals allow. A relaxation has settled once its forces are under 0.12 eV/Å and the next step promises under 0.03 eV, or once they are under 0.35 eV/Å and two steps have gained under 0.03 eV.", "check_against_measurements": {"summary": "This method failed its comparison with measurements on such contacts. Against 47 published barriers of cleanly laid contacts on III–V crystals, nearly all pure metals and two on an antimony-covered face, it was 0.30 eV off (root mean square), and 0.19 eV too low on average. The difference between two contacts on one crystal was 0.22 eV off, which is worse than the 0.17 eV of predicting none, though the difference between two semiconductors under one metal did beat that. These compounds, the ordered alloys and interface energies are unchecked. So these values are this method's, and aren't known to be a real contact's.", "properties": {}}, "notes": ["arsenic's chemical potential is against its layers as r²SCAN relaxed them, which lie much further apart than in grey arsenic", "every interface is clean and at 0 K; the search lets the outer 3 to 4 Å of each crystal mix, which for a reactive metal can take up most or all of the contact, as that may be only 11 Å thick", "the search is short and can miss the lowest arrangement, and the barriers have no image lowering or band bending", "the k-mesh is shifted to leave out the zone's centre, so states at a band's very edge aren't sampled; a negative barrier means that the Fermi level lies in the band, and its size is rough", "VASP supplied the band edges' small steps from the k-mesh to the true extrema, and the spin–orbit shift"], "caution": "Some of these results are doubtful; see the notes after them.", "electron_barrier_eV": -0.53, "hole_barrier_eV": 0.78, "hse06_band_gap_eV": 0.25, "interface_energy_J_per_m2": 0.81, "interface_energy_with_no_reservoir_J_per_m2": 1.48, "values_are": "means over the cells", "cells_without_a_result": 0, "barrier_standard_error_eV": 0.1, "barrier_standard_error_is": "from the difference between a cell's two interfaces", "chemical_potentials_against_the_elements_eV": {"In": -0.39, "As": -0.39, "Zr": -1.12, "Ir": -0.56}, "cells": [{"contact_face": "(111)", "contact_strains_percent": [-0.7, -4.5], "area_angstrom2": 111.9, "formula": "As46In42Ir66Zr41", "electron_barrier_eV": -0.46, "hole_barrier_eV": 0.71, "interface_energy_J_per_m2": 0.85, "rough_electron_barriers_at_the_semiconductors_upper_and_lower_faces_from_the_field_in_its_middle_eV": [-0.26, -0.66], "k_mesh": [4, 2, 1], "largest_force_eV_per_angstrom": 0.099, "relaxation_settled": true, "thickest_mixed_layer_angstrom": 0.8, "contact_atoms": 107, "contact_atoms_over_3.6_angstrom_from_the_semiconductors": 76, "structure_from_the_learned_potential": {"lattice_angstrom": [[-8.638, 0.0, 0.0], [-4.319, -12.957, 0.0], [3.26, 0.74, 37.891]], "species": ["Ir", "Ir", "Ir", "Ir", "Ir", "Ir", "Ir", "Ir", "Ir", "Ir", "Ir", "Ir", "Ir", "Ir", "Ir", "Zr", "Zr", "Zr", "Zr", "Zr", "Ir", "Ir", "Ir", "Ir", "Ir", "Zr", "Zr", "Zr", "Zr", "Zr", "As", "As", "As", "Ir", "As", "As", "As", "Zr", "In", "In", "In", "In", "In", "In", "As", "As", "As", "As", "As", "As", "In", "In", "In", "In", "In", "In", "As", "As", "As", "As", "As", "As", "In", "In", "In", "In", "In", "In", "As", "As", "As", "As", "As", "As", "In", "In", "In", "In", "In", "In", "As", "As", "As", "As", "As", "As", "In", "In", "In", "In", "In", "In", "As", "As", "As", "As", "As", "As", "In", "In", "In", "In", "In", "In", "As", "As", "As", "As", "As", "As", "In", "In", "In", "In", "In", "In", "As", "As", "As", "As", "Zr", "Zr", "Zr", "Zr", "Zr", "Ir", "Ir", "Ir", "Ir", "Ir", "Zr", "Zr", "Zr", "Zr", "Zr", "Ir", "Ir", "Ir", "Ir", "Ir", "Ir", "Ir", "Ir", "Ir", "Ir", "Ir", "Ir", "Ir", "Ir", "Ir", "Zr", "Zr", "Zr", "Zr", "Zr", "Ir", "Ir", "Ir", "Ir", "Ir", "Zr", "Zr", "Zr", "Zr", "Zr", "Ir", "Ir", "Ir", "Ir", "Ir", "Ir", "Ir", "Ir", "Ir", "Ir", "Ir", "Ir", "Ir", "Ir", "Ir", "Zr", "Zr", "Zr", "Zr", "Zr", "Ir", "Ir", "Ir", "Ir", "Ir", "Zr", "Zr", "Zr", "Zr", "Zr"], "cartesian_positions_angstrom": [[-3.713, -6.878, -14.599], [-3.714, -1.73, -14.57], [-12.372, -12.084, -14.554], [-8.051, -4.319, -14.53], [-8.049, -9.506, -14.52], [-7.686, -1.708, -14.509], [-7.701, -12.073, -14.451], [-3.427, -9.434, -14.365], [-3.355, -4.276, -14.294], [-7.678, -6.892, -14.34], [-10.022, -7.864, -14.119], [-5.712, -0.113, -14.135], [-5.698, -5.269, -14.101], [-1.367, -2.65, -14.093], [-5.705, -10.503, -13.962], [-10.18, -10.643, -12.887], [-5.698, -8.001, -12.896], [-5.735, -2.862, -12.909], [-10.006, -5.386, -12.844], [-1.454, -0.132, -12.797], [-7.456, -0.33, -12.181], [-7.653, -10.698, -12.125], [-3.009, -7.807, -12.114], [-3.002, -2.594, -12.044], [-7.356, -5.361, -12.029], [-8.626, -8.025, -11.749], [-4.43, -0.303, -11.742], [-8.665, -2.718, -11.74], [-4.274, -5.457, -11.695], [-4.363, -10.41, -11.522], [-6.21, -6.878, -10.381], [-2.238, -4.103, -10.291], [-6.439, -3.71, -10.293], [-6.502, -9.268, -10.176], [-6.375, -11.856, -10.136], [-11.082, -12.385, -10.123], [-10.817, -8.771, -10.087], [-9.006, -10.718, -9.642], [-8.62, -4.207, -8.626], [-4.232, -0.524, -8.613], [-4.391, -4.523, -8.531], [-4.508, -8.774, -8.457], [-4.444, -12.848, -8.356], [-8.049, -8.389, -8.169], [-8.632, -6.252, -6.904], [-8.666, -2.136, -6.963], [-4.306, -6.603, -6.931], [-4.311, -2.422, -6.876], [-8.681, -10.916, -6.936], [-4.307, -10.78, -6.781], [-6.478, -10.797, -5.344], [-6.478, -6.478, -5.344], [-10.797, -10.797, -5.344], [-2.16, -6.478, -5.344], [-2.16, -2.16, -5.344], [-6.478, -2.16, -5.344], [-6.478, -8.638, -3.818], [-6.478, -4.319, -3.818], [-10.797, -8.638, -3.818], [-2.16, -4.319, -3.818], [-2.16, 0.0, -3.818], [-6.478, 0.0, -3.818], [0.0, 0.0, -2.29], [-4.319, -8.638, -2.29], [-4.319, 0.0, -2.29], [-8.638, -8.638, -2.29], [-8.638, -4.319, -2.29], [-4.319, -4.319, -2.29], [-4.319, -10.797, -0.764], [-4.319, -6.478, -0.764], [-8.638, -10.797, -0.764], [-8.638, -6.478, -0.764], [-8.638, -2.16, -0.764], [-4.319, -2.16, -0.764], [-6.478, -2.16, 0.764], [-10.797, -10.797, 0.764], [-2.16, -2.16, 0.764], [-6.478, -10.797, 0.764], [-6.478, -6.478, 0.764], [-10.797, -6.478, 0.764], [-6.478, 0.0, 2.29], [-10.797, -8.638, 2.29], [-2.16, 0.0, 2.29], [-6.478, -8.638, 2.29], [-6.478, -4.319, 2.29], [-2.16, -4.319, 2.29], [-4.319, -4.319, 3.818], [-4.319, 0.0, 3.818], [-8.638, -4.319, 3.818], [0.0, 0.0, 3.818], [-4.319, -8.638, 3.818], [-8.638, -8.638, 3.818], [-4.319, -2.16, 5.344], [-8.638, -10.797, 5.344], [-8.638, -2.16, 5.344], [-4.319, -10.797, 5.344], [-4.319, -6.478, 5.344], [-8.638, -6.478, 5.344], [-2.157, -6.434, 6.881], [-2.165, -2.153, 6.756], [-6.475, -6.411, 6.907], [-6.489, -2.159, 6.83], [-10.796, -10.85, 6.907], [-6.475, -10.829, 6.873], [-2.19, -0.102, 8.344], [-2.19, -4.2, 8.353], [-6.371, -8.638, 8.372], [-10.698, -8.628, 8.382], [-6.5, -0.098, 8.463], [-6.512, -4.213, 8.48], [-8.726, -0.691, 9.871], [-8.731, -3.609, 9.903], [-4.289, -0.621, 9.891], [-4.3, -3.673, 9.893], [-4.202, -8.774, 9.899], [-8.507, -8.489, 9.886], [-9.259, -6.026, 10.867], [-9.214, -10.98, 10.876], [-4.911, -11.248, 10.887], [-4.788, -6.253, 10.916], [-11.177, -12.462, 12.119], [-6.885, -4.916, 12.099], [-6.943, -10.04, 12.206], [-2.572, -2.199, 12.213], [-2.566, -7.358, 12.254], [-8.473, -2.123, 12.287], [-8.42, -12.71, 12.492], [-8.325, -7.6, 12.514], [-4.043, -4.525, 12.536], [-4.012, -9.683, 12.553], [-5.43, -2.212, 13.21], [-5.38, -12.639, 13.271], [-5.413, -7.483, 13.323], [-9.736, -4.81, 13.327], [-9.719, -9.965, 13.427], [-7.639, -3.58, 14.432], [-11.964, -11.363, 14.503], [-3.382, -6.188, 14.566], [-7.328, -11.355, 14.593], [-3.341, -1.028, 14.618], [-7.312, -6.158, 14.598], [-7.316, -0.981, 14.603], [-7.65, -8.753, 14.77], [-2.98, -3.601, 14.801], [-2.997, -8.769, 14.88], [-9.634, -7.118, 14.974], [-0.969, -1.993, 14.96], [-9.621, -12.356, 15.013], [-5.32, -4.546, 14.972], [-5.304, -9.807, 15.056], [-9.716, -4.757, 16.461], [-5.405, -2.149, 16.386], [-5.413, -12.517, 16.42], [-9.722, -9.989, 16.514], [-5.41, -7.334, 16.445], [-7.034, -9.949, 17.006], [-2.694, -7.184, 16.987], [-7.058, -4.676, 16.9], [-2.677, -2.057, 16.972], [-11.387, -12.467, 16.925], [-8.31, -7.392, 17.552], [-3.976, -4.751, 17.52], [-8.296, -2.18, 17.517], [-8.305, -12.574, 17.569], [-3.978, -9.959, 17.57], [-6.229, -11.407, 18.98], [-10.544, -8.778, 18.952], [-6.238, -6.205, 18.911], [-1.908, -3.618, 18.942], [-6.228, -1.019, 18.922], [-5.872, -8.783, 19.13], [-10.172, -6.182, 19.195], [-5.863, -3.596, 19.06], [-1.535, -1.014, 19.129], [-10.204, -11.361, 19.117], [-8.198, -9.763, 19.45], [-3.881, -7.143, 19.39], [-8.184, -4.556, 19.392], [-3.878, -1.974, 19.386], [-12.512, -12.346, 19.401], [-8.268, -7.328, 20.773], [-3.968, -4.722, 20.75], [-8.278, -2.141, 20.755], [-8.29, -12.511, 20.768], [-3.972, -9.923, 20.79], [-5.607, -12.438, 21.343], [-9.962, -9.819, 21.386], [-5.586, -7.226, 21.36], [-9.904, -4.578, 21.373], [-5.629, -2.125, 21.327], [-6.882, -9.932, 21.898], [-2.549, -7.335, 21.858], [-6.872, -4.743, 21.897], [-2.528, -2.145, 21.841], [-11.178, -12.53, 21.898]]}, "structure_relaxed_in_r2scan": {"lattice_angstrom": [[-8.638, 0.0, 0.0], [-4.319, -12.957, 0.0], [3.333, 0.697, 37.861]], "species": ["Ir", "Ir", "Ir", "Ir", "Ir", "Ir", "Ir", "Ir", "Ir", "Ir", "Ir", "Ir", "Ir", "Ir", "Ir", "Zr", "Zr", "Zr", "Zr", "Zr", "Ir", "Ir", "Ir", "Ir", "Ir", "Zr", "Zr", "Zr", "Zr", "Zr", "As", "As", "As", "Ir", "As", "As", "As", "Zr", "In", "In", "In", "In", "In", "In", "As", "As", "As", "As", "As", "As", "In", "In", "In", "In", "In", "In", "As", "As", "As", "As", "As", "As", "In", "In", "In", "In", "In", "In", "As", "As", "As", "As", "As", "As", "In", "In", "In", "In", "In", "In", "As", "As", "As", "As", "As", "As", "In", "In", "In", "In", "In", "In", "As", "As", "As", "As", "As", "As", "In", "In", "In", "In", "In", "In", "As", "As", "As", "As", "As", "As", "In", "In", "In", "In", "In", "In", "As", "As", "As", "As", "Zr", "Zr", "Zr", "Zr", "Zr", "Ir", "Ir", "Ir", "Ir", "Ir", "Zr", "Zr", "Zr", "Zr", "Zr", "Ir", "Ir", "Ir", "Ir", "Ir", "Ir", "Ir", "Ir", "Ir", "Ir", "Ir", "Ir", "Ir", "Ir", "Ir", "Zr", "Zr", "Zr", "Zr", "Zr", "Ir", "Ir", "Ir", "Ir", "Ir", "Zr", "Zr", "Zr", "Zr", "Zr", "Ir", "Ir", "Ir", "Ir", "Ir", "Ir", "Ir", "Ir", "Ir", "Ir", "Ir", "Ir", "Ir", "Ir", "Ir", "Zr", "Zr", "Zr", "Zr", "Zr", "Ir", "Ir", "Ir", "Ir", "Ir", "Zr", "Zr", "Zr", "Zr", "Zr"], "cartesian_positions_angstrom": [[-3.728, -6.776, -14.536], [-3.789, -1.628, -14.472], [-12.454, -11.975, -14.497], [-8.086, -4.188, -14.431], [-8.069, -9.391, -14.532], [-7.763, -1.581, -14.496], [-7.75, -11.952, -14.46], [-3.521, -9.308, -14.37], [-3.434, -4.163, -14.192], [-7.79, -6.758, -14.366], [-10.058, -7.842, -14.018], [-5.795, 0.048, -14.172], [-5.754, -5.211, -14.031], [-1.436, -2.56, -14.016], [-5.759, -10.38, -13.903], [-10.288, -10.504, -12.788], [-5.827, -7.883, -12.836], [-5.836, -2.786, -12.879], [-10.081, -5.343, -12.8], [-1.507, -0.064, -12.811], [-7.494, -0.23, -12.163], [-7.749, -10.551, -12.121], [-3.112, -7.781, -12.058], [-3.049, -2.512, -11.895], [-7.422, -5.378, -11.947], [-8.728, -7.954, -11.593], [-4.46, -0.14, -11.921], [-8.738, -2.67, -11.742], [-4.338, -5.368, -11.653], [-4.492, -10.344, -11.488], [-6.264, -6.822, -10.26], [-2.2, -4.235, -10.252], [-6.443, -3.631, -10.311], [-6.581, -9.224, -10.137], [-6.431, -11.85, -10.146], [-10.982, -12.459, -10.096], [-10.923, -8.998, -10.12], [-8.907, -10.847, -9.55], [-8.568, -4.219, -8.653], [-3.941, -1.418, -9.394], [-4.398, -4.662, -8.445], [-4.558, -8.878, -8.437], [-4.486, -12.905, -8.403], [-8.116, -8.455, -8.068], [-8.632, -6.238, -6.889], [-8.651, -2.161, -6.937], [-4.3, -6.727, -6.866], [-4.285, -2.398, -6.962], [-8.66, -10.892, -6.861], [-4.308, -10.868, -6.762], [-6.478, -10.797, -5.344], [-6.478, -6.478, -5.344], [-10.797, -10.797, -5.344], [-2.16, -6.478, -5.344], [-2.16, -2.16, -5.344], [-6.478, -2.16, -5.344], [-6.478, -8.638, -3.818], [-6.478, -4.319, -3.818], [-10.797, -8.638, -3.818], [-2.16, -4.319, -3.818], [-2.16, 0.0, -3.818], [-6.478, 0.0, -3.818], [0.0, 0.0, -2.29], [-4.319, -8.638, -2.29], [-4.319, 0.0, -2.29], [-8.638, -8.638, -2.29], [-8.638, -4.319, -2.29], [-4.319, -4.319, -2.29], [-4.319, -10.797, -0.764], [-4.319, -6.478, -0.764], [-8.638, -10.797, -0.764], [-8.638, -6.478, -0.764], [-8.638, -2.16, -0.764], [-4.319, -2.16, -0.764], [-6.478, -2.16, 0.764], [-10.797, -10.797, 0.764], [-2.16, -2.16, 0.764], [-6.478, -10.797, 0.764], [-6.478, -6.478, 0.764], [-10.797, -6.478, 0.764], [-6.478, 0.0, 2.29], [-10.797, -8.638, 2.29], [-2.16, 0.0, 2.29], [-6.478, -8.638, 2.29], [-6.478, -4.319, 2.29], [-2.16, -4.319, 2.29], [-4.319, -4.319, 3.818], [-4.319, 0.0, 3.818], [-8.638, -4.319, 3.818], [0.0, 0.0, 3.818], [-4.319, -8.638, 3.818], [-8.638, -8.638, 3.818], [-4.319, -2.16, 5.344], [-8.638, -10.797, 5.344], [-8.638, -2.16, 5.344], [-4.319, -10.797, 5.344], [-4.319, -6.478, 5.344], [-8.638, -6.478, 5.344], [-2.158, -6.466, 6.899], [-2.171, -2.158, 6.767], [-6.469, -6.407, 6.925], [-6.488, -2.165, 6.871], [-10.79, -10.866, 6.935], [-6.476, -10.823, 6.886], [-2.181, -0.096, 8.333], [-2.185, -4.221, 8.333], [-6.34, -8.636, 8.379], [-10.655, -8.647, 8.409], [-6.478, -0.099, 8.51], [-6.49, -4.232, 8.516], [-8.742, -0.723, 9.889], [-8.754, -3.617, 9.913], [-4.239, -0.662, 9.94], [-4.252, -3.663, 9.932], [-4.176, -8.824, 9.935], [-8.455, -8.465, 9.95], [-9.363, -6.011, 10.858], [-9.223, -10.952, 10.916], [-4.989, -11.286, 10.874], [-4.82, -6.3, 10.916], [-11.188, -12.477, 12.095], [-6.91, -4.923, 12.058], [-6.933, -10.002, 12.25], [-2.537, -2.233, 12.279], [-2.582, -7.41, 12.276], [-8.43, -2.142, 12.277], [-8.444, -12.738, 12.501], [-8.374, -7.535, 12.555], [-4.098, -4.547, 12.531], [-4.082, -9.725, 12.577], [-5.444, -2.204, 13.22], [-5.407, -12.626, 13.273], [-5.429, -7.453, 13.347], [-9.764, -4.837, 13.352], [-9.726, -9.969, 13.46], [-7.605, -3.615, 14.38], [-11.916, -11.384, 14.484], [-3.332, -6.187, 14.567], [-7.346, -11.37, 14.598], [-3.27, -1.03, 14.628], [-7.349, -6.164, 14.631], [-7.354, -0.987, 14.602], [-7.592, -8.781, 14.739], [-3.016, -3.582, 14.782], [-3.049, -8.755, 14.869], [-9.616, -7.203, 15.062], [-0.932, -2.065, 15.032], [-9.606, -12.423, 15.049], [-5.315, -4.587, 15.009], [-5.286, -9.878, 15.111], [-9.712, -4.751, 16.498], [-5.394, -2.167, 16.423], [-5.403, -12.526, 16.473], [-9.736, -9.977, 16.536], [-5.427, -7.322, 16.471], [-7.067, -9.988, 17.009], [-2.725, -7.185, 17.002], [-7.063, -4.673, 16.91], [-2.689, -2.088, 16.981], [-11.381, -12.475, 16.934], [-8.321, -7.387, 17.561], [-3.969, -4.732, 17.524], [-8.282, -2.16, 17.527], [-8.305, -12.561, 17.56], [-3.995, -9.919, 17.563], [-6.204, -11.348, 19.032], [-10.532, -8.742, 18.957], [-6.231, -6.156, 18.924], [-1.876, -3.573, 18.967], [-6.193, -0.969, 18.959], [-5.918, -8.724, 19.098], [-10.206, -6.128, 19.192], [-5.882, -3.547, 19.044], [-1.552, -0.962, 19.092], [-10.22, -11.313, 19.098], [-8.204, -9.743, 19.482], [-3.889, -7.151, 19.42], [-8.176, -4.545, 19.442], [-3.868, -1.973, 19.424], [-12.499, -12.338, 19.423], [-8.281, -7.272, 20.801], [-3.964, -4.703, 20.767], [-8.286, -2.108, 20.765], [-8.268, -12.484, 20.763], [-3.986, -9.896, 20.78], [-5.582, -12.474, 21.349], [-9.966, -9.8, 21.392], [-5.62, -7.191, 21.357], [-9.893, -4.556, 21.408], [-5.637, -2.119, 21.352], [-6.868, -9.857, 21.911], [-2.56, -7.287, 21.847], [-6.862, -4.682, 21.909], [-2.538, -2.12, 21.839], [-11.159, -12.489, 21.868]]}}, {"contact_face": "(110)", "contact_strains_percent": [1.3, -4.5], "area_angstrom2": 111.9, "formula": "As49In42Ir52Zr31", "electron_barrier_eV": -0.6, "hole_barrier_eV": 0.85, "interface_energy_J_per_m2": 0.77, "k_mesh": [4, 2, 1], "largest_force_eV_per_angstrom": 0.075, "relaxation_settled": true, "thickest_mixed_layer_angstrom": 0.5, "contact_atoms": 83, "contact_atoms_over_3.6_angstrom_from_the_semiconductors": 46, "structure_from_the_learned_potential": {"lattice_angstrom": [[8.638, 0.0, 0.0], [0.0, 12.957, 0.0], [1.968, -2.435, 35.275]], "species": ["Ir", "Ir", "Ir", "Zr", "Zr", "Zr", "Zr", "Zr", "Zr", "Ir", "Ir", "Ir", "Ir", "Ir", "Ir", "Ir", "Ir", "Ir", "Ir", "Ir", "Zr", "Ir", "Zr", "Zr", "Zr", "Zr", "Zr", "As", "Ir", "Ir", "As", "As", "As", "As", "As", "As", "In", "In", "In", "In", "In", "In", "As", "As", "As", "As", "As", "As", "In", "In", "In", "In", "In", "In", "As", "As", "As", "As", "As", "As", "In", "In", "In", "In", "In", "In", "As", "As", "As", "As", "As", "As", "In", "In", "In", "In", "In", "In", "As", "As", "As", "As", "As", "As", "In", "In", "In", "In", "In", "In", "As", "As", "As", "As", "As", "As", "In", "In", "In", "In", "In", "In", "As", "As", "As", "As", "As", "As", "In", "In", "In", "In", "In", "In", "As", "As", "As", "As", "As", "As", "Ir", "Zr", "Ir", "Zr", "Zr", "Zr", "Zr", "Ir", "Zr", "Ir", "Ir", "Zr", "Ir", "Ir", "Ir", "Ir", "Ir", "Ir", "Ir", "Ir", "Ir", "Zr", "Zr", "Zr", "Zr", "Zr", "Zr", "Ir", "Ir", "Ir", "Ir", "Ir", "Ir", "Ir", "Ir", "Ir", "Ir", "Ir", "Ir", "Zr", "Zr", "Zr", "Zr", "Zr", "Zr", "Ir", "Ir", "Ir", "Ir", "Ir", "Ir", "Ir", "Ir", "Ir"], "cartesian_positions_angstrom": [[6.538, 6.849, -14.608], [0.794, 2.522, -14.618], [3.598, 11.135, -14.532], [0.731, 10.562, -14.471], [3.649, 3.104, -14.475], [6.551, 1.949, -14.51], [6.452, 11.695, -14.496], [3.644, 6.31, -14.386], [0.731, 7.388, -14.407], [7.99, 4.715, -13.986], [2.188, 0.361, -13.976], [5.034, 8.941, -13.947], [5.54, 4.918, -13.077], [7.474, 8.847, -13.103], [2.6, 9.082, -13.04], [1.771, 4.469, -13.015], [8.462, 0.602, -12.992], [4.569, 0.142, -12.978], [7.904, 11.183, -12.049], [5.194, 2.557, -12.015], [8.08, 3.047, -11.953], [2.127, 6.799, -11.828], [1.912, 11.589, -11.843], [5.053, 10.642, -11.841], [2.547, 2.03, -11.802], [4.863, 7.23, -11.737], [7.989, 6.42, -11.795], [6.502, 0.528, -11.567], [0.595, 8.955, -11.126], [3.722, 4.631, -11.104], [2.984, 9.147, -10.492], [1.342, 4.657, -10.48], [6.204, 4.606, -10.495], [6.771, 8.682, -10.478], [2.153, 0.314, -9.785], [6.49, 12.078, -9.623], [0.258, 8.648, -8.539], [4.07, 4.333, -8.528], [4.321, 0.02, -8.325], [4.736, 8.619, -8.395], [8.166, 4.313, -8.39], [0.036, 12.861, -8.291], [4.327, 2.239, -6.91], [4.32, 6.448, -6.935], [4.328, 10.762, -6.866], [-0.042, 2.157, -6.908], [-0.013, 6.511, -6.966], [0.034, 10.685, -6.845], [6.478, 10.797, -5.344], [6.478, 2.16, -5.344], [6.478, 6.478, -5.344], [2.16, 10.797, -5.344], [2.16, 2.16, -5.344], [2.16, 6.478, -5.344], [6.478, 0.0, -3.818], [6.478, 4.319, -3.818], [6.478, 8.638, -3.818], [2.16, 0.0, -3.818], [2.16, 4.319, -3.818], [2.16, 8.638, -3.818], [0.0, 8.638, -2.29], [0.0, 0.0, -2.29], [0.0, 4.319, -2.29], [4.319, 8.638, -2.29], [4.319, 0.0, -2.29], [4.319, 4.319, -2.29], [0.0, 10.797, -0.764], [0.0, 2.16, -0.764], [0.0, 6.478, -0.764], [4.319, 10.797, -0.764], [4.319, 2.16, -0.764], [4.319, 6.478, -0.764], [2.16, 6.478, 0.764], [2.16, 10.797, 0.764], [2.16, 2.16, 0.764], [6.478, 6.478, 0.764], [6.478, 10.797, 0.764], [6.478, 2.16, 0.764], [2.16, 8.638, 2.29], [2.16, 0.0, 2.29], [2.16, 4.319, 2.29], [6.478, 8.638, 2.29], [6.478, 0.0, 2.29], [6.478, 4.319, 2.29], [4.319, 4.319, 3.818], [4.319, 8.638, 3.818], [4.319, 0.0, 3.818], [0.0, 4.319, 3.818], [0.0, 8.638, 3.818], [0.0, 0.0, 3.818], [4.319, 6.478, 5.344], [4.319, 10.797, 5.344], [4.319, 2.16, 5.344], [0.0, 6.478, 5.344], [0.0, 10.797, 5.344], [0.0, 2.16, 5.344], [6.485, 2.163, 6.857], [6.478, 6.531, 6.842], [6.476, 10.811, 6.872], [2.154, 2.116, 6.848], [2.152, 6.496, 6.841], [2.165, 10.78, 6.84], [2.155, 4.307, 8.374], [6.414, 4.355, 8.389], [2.12, 8.628, 8.41], [6.518, 8.643, 8.426], [2.252, 12.928, 8.423], [6.537, 0.039, 8.452], [8.605, 4.409, 9.826], [4.306, 8.762, 9.895], [0.115, 12.523, 9.878], [4.274, 4.356, 9.925], [0.026, 8.942, 10.006], [4.39, 12.869, 10.047], [0.443, 6.456, 11.655], [8.113, 2.478, 11.742], [5.054, 6.688, 11.74], [2.329, 10.799, 11.748], [5.964, 10.514, 11.763], [3.496, 2.058, 11.795], [8.501, 10.797, 11.964], [6.994, 0.06, 12.403], [4.211, 4.423, 12.518], [7.184, 8.224, 12.967], [4.085, 9.017, 13.014], [1.463, 3.983, 12.997], [7.002, 4.9, 13.072], [1.296, 8.789, 13.121], [1.373, 0.674, 13.14], [5.712, 2.284, 13.08], [2.665, 6.545, 13.086], [4.149, 12.351, 13.083], [6.488, 11.04, 14.234], [1.647, 11.096, 14.215], [7.958, 1.872, 14.306], [0.404, 6.682, 14.298], [3.446, 2.504, 14.322], [4.912, 6.313, 14.328], [5.808, 8.626, 15.298], [8.567, 4.292, 15.27], [2.95, 0.097, 15.427], [5.673, 0.629, 15.55], [8.479, 9.271, 15.578], [5.655, 3.817, 15.65], [2.781, 4.925, 15.608], [2.706, 8.13, 15.604], [8.486, 12.472, 15.683], [4.071, 10.61, 15.31], [6.997, 6.332, 15.87], [1.375, 2.192, 15.891], [0.704, 6.302, 16.9], [3.689, 2.047, 16.979], [6.197, 10.748, 16.918], [4.703, 6.831, 16.949], [7.664, 2.402, 16.924], [2.042, 11.049, 16.931], [1.239, 8.697, 17.927], [4.156, 4.44, 17.999], [6.986, 0.096, 18.033], [6.984, 8.156, 18.201], [1.314, 3.852, 18.233], [4.185, 12.477, 18.184], [4.12, 9.288, 18.219], [7.034, 4.939, 18.278], [1.337, 0.65, 18.251], [2.681, 6.551, 18.568], [5.676, 2.357, 18.592], [8.451, 10.872, 18.372], [5.05, 6.387, 19.584], [8.02, 2.02, 19.58], [2.133, 10.676, 19.594], [0.3, 6.787, 19.554], [3.314, 2.462, 19.611], [6.149, 11.029, 19.6]]}, "structure_relaxed_in_r2scan": {"lattice_angstrom": [[8.638, 0.0, 0.0], [0.0, 12.957, 0.0], [1.971, -2.451, 35.413]], "species": ["Ir", "Ir", "Ir", "Zr", "Zr", "Zr", "Zr", "Zr", "Zr", "Ir", "Ir", "Ir", "Ir", "Ir", "Ir", "Ir", "Ir", "Ir", "Ir", "Ir", "Zr", "Ir", "Zr", "Zr", "Zr", "Zr", "Zr", "As", "Ir", "Ir", "As", "As", "As", "As", "As", "As", "In", "In", "In", "In", "In", "In", "As", "As", "As", "As", "As", "As", "In", "In", "In", "In", "In", "In", "As", "As", "As", "As", "As", "As", "In", "In", "In", "In", "In", "In", "As", "As", "As", "As", "As", "As", "In", "In", "In", "In", "In", "In", "As", "As", "As", "As", "As", "As", "In", "In", "In", "In", "In", "In", "As", "As", "As", "As", "As", "As", "In", "In", "In", "In", "In", "In", "As", "As", "As", "As", "As", "As", "In", "In", "In", "In", "In", "In", "As", "As", "As", "As", "As", "As", "Ir", "Zr", "Ir", "Zr", "Zr", "Zr", "Zr", "Ir", "Zr", "Ir", "Ir", "Zr", "Ir", "Ir", "Ir", "Ir", "Ir", "Ir", "Ir", "Ir", "Ir", "Zr", "Zr", "Zr", "Zr", "Zr", "Zr", "Ir", "Ir", "Ir", "Ir", "Ir", "Ir", "Ir", "Ir", "Ir", "Ir", "Ir", "Ir", "Zr", "Zr", "Zr", "Zr", "Zr", "Zr", "Ir", "Ir", "Ir", "Ir", "Ir", "Ir", "Ir", "Ir", "Ir"], "cartesian_positions_angstrom": [[6.55, 6.881, -14.687], [0.838, 2.576, -14.674], [3.627, 11.164, -14.572], [0.76, 10.616, -14.511], [3.661, 3.135, -14.526], [6.546, 1.992, -14.59], [6.53, 11.757, -14.613], [3.656, 6.377, -14.418], [0.723, 7.439, -14.466], [8.012, 4.747, -14.068], [2.258, 0.435, -14.087], [5.035, 8.969, -14.02], [5.529, 4.995, -13.114], [7.463, 8.846, -13.105], [2.582, 9.135, -13.12], [1.836, 4.541, -13.097], [8.564, 0.638, -13.018], [4.61, 0.16, -13.049], [8.009, 11.216, -12.198], [5.19, 2.599, -12.084], [8.102, 3.071, -12.036], [2.146, 6.857, -11.896], [2.056, 11.649, -11.907], [5.159, 10.675, -11.906], [2.556, 2.078, -11.86], [4.876, 7.324, -11.784], [8.022, 6.397, -11.856], [6.536, 0.553, -11.664], [0.635, 9.0, -11.158], [3.72, 4.7, -11.12], [3.046, 9.24, -10.548], [1.312, 4.628, -10.541], [6.193, 4.559, -10.565], [6.824, 8.67, -10.469], [2.148, 0.366, -9.795], [6.422, 12.192, -9.665], [0.254, 8.669, -8.547], [4.127, 4.345, -8.534], [4.282, 0.027, -8.327], [4.672, 8.61, -8.411], [8.236, 4.292, -8.411], [0.004, 12.879, -8.37], [4.324, 2.244, -6.887], [4.318, 6.443, -6.894], [4.326, 10.765, -6.856], [-0.039, 2.133, -6.881], [-0.006, 6.512, -6.95], [0.032, 10.722, -6.856], [6.478, 10.797, -5.344], [6.478, 2.16, -5.344], [6.478, 6.478, -5.344], [2.16, 10.797, -5.344], [2.16, 2.16, -5.344], [2.16, 6.478, -5.344], [6.478, 0.0, -3.818], [6.478, 4.319, -3.818], [6.478, 8.638, -3.818], [2.16, 0.0, -3.818], [2.16, 4.319, -3.818], [2.16, 8.638, -3.818], [0.0, 8.638, -2.29], [0.0, 0.0, -2.29], [0.0, 4.319, -2.29], [4.319, 8.638, -2.29], [4.319, 0.0, -2.29], [4.319, 4.319, -2.29], [0.0, 10.797, -0.764], [0.0, 2.16, -0.764], [0.0, 6.478, -0.764], [4.319, 10.797, -0.764], [4.319, 2.16, -0.764], [4.319, 6.478, -0.764], [2.16, 6.478, 0.764], [2.16, 10.797, 0.764], [2.16, 2.16, 0.764], [6.478, 6.478, 0.764], [6.478, 10.797, 0.764], [6.478, 2.16, 0.764], [2.16, 8.638, 2.29], [2.16, 0.0, 2.29], [2.16, 4.319, 2.29], [6.478, 8.638, 2.29], [6.478, 0.0, 2.29], [6.478, 4.319, 2.29], [4.319, 4.319, 3.818], [4.319, 8.638, 3.818], [4.319, 0.0, 3.818], [0.0, 4.319, 3.818], [0.0, 8.638, 3.818], [0.0, 0.0, 3.818], [4.319, 6.478, 5.344], [4.319, 10.797, 5.344], [4.319, 2.16, 5.344], [0.0, 6.478, 5.344], [0.0, 10.797, 5.344], [0.0, 2.16, 5.344], [6.49, 2.144, 6.886], [6.477, 6.516, 6.869], [6.478, 10.8, 6.903], [2.153, 2.105, 6.868], [2.151, 6.495, 6.855], [2.164, 10.787, 6.877], [2.166, 4.305, 8.36], [6.462, 4.339, 8.405], [2.075, 8.62, 8.41], [6.467, 8.631, 8.434], [2.294, 12.938, 8.44], [6.562, 0.022, 8.464], [8.655, 4.438, 9.905], [4.25, 8.766, 9.94], [0.162, 12.561, 9.942], [4.292, 4.341, 9.928], [-0.027, 8.887, 10.068], [4.433, 12.9, 10.125], [0.481, 6.484, 11.71], [8.085, 2.512, 11.784], [5.13, 6.646, 11.76], [2.325, 10.826, 11.843], [5.997, 10.526, 11.876], [3.436, 2.119, 11.845], [8.509, 10.798, 11.989], [7.048, 0.079, 12.481], [4.162, 4.452, 12.53], [7.152, 8.247, 13.048], [4.056, 9.005, 12.974], [1.416, 3.97, 13.141], [6.99, 4.892, 13.146], [1.21, 8.799, 13.285], [1.4, 0.665, 13.229], [5.678, 2.292, 13.165], [2.671, 6.587, 13.184], [4.184, 12.324, 13.114], [6.568, 11.099, 14.336], [1.695, 11.121, 14.311], [7.996, 2.007, 14.318], [0.36, 6.559, 14.306], [3.428, 2.571, 14.397], [4.963, 6.348, 14.336], [5.813, 8.659, 15.341], [8.584, 4.29, 15.504], [2.98, 0.134, 15.514], [5.682, 0.662, 15.565], [8.515, 9.274, 15.656], [5.663, 3.837, 15.739], [2.789, 5.012, 15.682], [2.744, 8.216, 15.7], [8.51, 12.488, 15.782], [4.152, 10.666, 15.359], [6.996, 6.32, 15.968], [1.376, 2.189, 15.998], [0.713, 6.446, 16.955], [3.688, 2.117, 17.062], [6.243, 10.735, 17.005], [4.693, 6.829, 16.974], [7.639, 2.274, 16.968], [2.136, 11.045, 17.013], [1.282, 8.769, 18.042], [4.143, 4.499, 18.084], [6.886, 0.113, 18.141], [7.01, 8.149, 18.234], [1.324, 3.88, 18.285], [4.193, 12.525, 18.216], [4.168, 9.315, 18.332], [7.051, 4.971, 18.366], [1.372, 0.684, 18.338], [2.682, 6.586, 18.665], [5.694, 2.473, 18.685], [8.516, 11.01, 18.349], [5.085, 6.483, 19.605], [8.043, 2.061, 19.637], [2.134, 10.748, 19.697], [0.326, 6.804, 19.652], [3.331, 2.474, 19.666], [6.257, 10.953, 19.669]]}}], "notes_on_the_results": {"notes": ["in cell 2 the two interfaces together are rich in the semiconductor's anions, as the search could choose among a face's endings and add atoms; a real contact with fewer to draw on could have another barrier", "at electron barriers under 0.11 eV the Fermi level is inside r²SCAN's own conduction band, whose electrons may hold the barrier up", "the search could add or remove atoms at the chemical potentials given, as if from a reservoir, and the interface energy includes what that gained; had the two crystals been their only source, with pure elements left over, the same cells would give 1.48 J/m², or less if those elements reacted in turn"]}, "run_times": ["structure search with the learned potential PET-MAD, 2 runs (174 to 195 atoms): 996 to 1,284 s each on 16 vCPUs (AMD EPYC).", "r²SCAN relaxation in our DFT code, 2 runs (174 to 195 atoms): 409 to 435 s each on 60 vCPUs (AMD EPYC).", "r²SCAN single point in our DFT code (195 atoms): 701 s on 60 vCPUs (AMD EPYC).", "r²SCAN single point in our DFT code (174 atoms): 164 s on 60 vCPUs (AMD EPYC)."]}